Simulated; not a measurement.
{"material": "amorphous Zr₆₆Ta₃₄", "nominal_atomic_percent": {"Ta": 34.0, "Zr": 66.0}, "how_its_cells_were_made": "The learned potential PET-MAD-S 1.6 cooled 6 melts of about 100 atoms (starting temperature 2200 to 2600 K) at 19 to 52 K/ps, with its pressure corrected to DFT's, to 45% of their starting temperature, and then to 300 K in a few ps. VASP, in r²SCAN at one k-point, without spin, then relaxed each glass's atoms and volume at 0 K. So fast a quench leaves more disorder than a real glass has, and the composition may really crystallise or unmix.", "cell": "Number 4 of 5. One cell's values scatter about the glass's.", "atoms_in_the_cell": {"Ta": 34, "Zr": 66}, "structure": {"method": "A learned potential's quench, relaxed in r²SCAN by VASP.", "cubic_cell_side_angstrom": 12.927, "positions_angstrom": {"Ta": [[4.13, 2.09, 6.3], [6.35, 4.45, 11.9], [11.28, 6.96, 1.37], [10.98, 10.44, 5.25], [8.7, 12.33, 4.82], [0.14, 11.34, 10.86], [2.6, 9.15, 4.14], [1.85, 2.99, 11.98], [5.98, 6.07, 4.63], [6.37, 6.34, 10.06], [5.61, 12.61, 1.53], [9.02, 10.1, 10.24], [1.34, 1.17, 6.68], [2.4, 0.24, 11.11], [11.17, 6.36, 11.65], [0.58, 0.14, 2.33], [3.03, 11.55, 2.97], [4.58, 10.54, 8.69], [6.64, 3.58, 5.88], [2.65, 1.17, 4.1], [8.93, 4.1, 7.53], [11.95, 3.91, 0.11], [0.05, 1.06, 12.64], [8.27, 12.92, 2.23], [10.87, 7.73, 4.04], [12.69, 1.93, 4.47], [4.0, 4.1, 0.54], [11.29, 0.37, 6.43], [2.32, 12.24, 8.54], [7.01, 9.05, 8.2], [9.9, 2.37, 5.23], [2.61, 7.01, 5.64], [7.17, 11.75, 9.37], [11.1, 12.59, 3.57]], "Zr": [[0.76, 11.74, 5.08], [8.01, 8.87, 5.16], [2.68, 9.7, 10.86], [9.6, 10.12, 2.67], [10.04, 1.85, 12.01], [10.26, 2.15, 8.78], [3.17, 1.06, 1.01], [2.06, 9.27, 7.78], [7.92, 6.97, 12.52], [10.12, 8.11, 7.02], [4.74, 2.07, 11.4], [8.03, 3.07, 3.34], [3.43, 5.94, 2.93], [10.09, 9.08, 12.61], [9.3, 11.09, 7.47], [4.42, 10.19, 0.73], [1.32, 5.68, 0.31], [9.04, 4.55, 10.58], [7.62, 1.73, 10.42], [7.91, 1.15, 7.19], [5.02, 12.03, 11.47], [11.25, 5.85, 8.61], [6.48, 11.42, 6.48], [4.59, 3.3, 3.58], [4.59, 6.99, 12.52], [10.8, 1.87, 1.89], [2.38, 8.35, 1.27], [12.51, 11.21, 7.92], [12.24, 3.26, 7.11], [11.39, 4.52, 3.1], [6.09, 10.8, 3.62], [1.87, 3.96, 5.19], [6.83, 2.23, 0.81], [10.38, 12.46, 10.15], [11.91, 8.81, 9.66], [1.5, 11.3, 0.36], [8.09, 12.34, 12.28], [7.15, 6.4, 7.2], [12.76, 9.91, 2.76], [4.21, 7.57, 8.87], [3.62, 4.91, 10.56], [0.06, 8.57, 5.97], [4.98, 8.7, 6.0], [6.08, 3.62, 8.84], [1.21, 6.84, 10.54], [9.01, 7.41, 9.67], [3.63, 11.83, 5.92], [5.4, 8.12, 2.74], [1.28, 3.21, 2.11], [7.33, 9.99, 0.87], [12.1, 5.67, 5.66], [11.11, 11.86, 0.45], [5.04, 0.65, 8.59], [2.58, 2.68, 8.84], [12.71, 4.04, 10.3], [1.28, 5.91, 7.83], [0.68, 6.74, 3.24], [4.3, 5.06, 6.88], [6.33, 5.2, 1.92], [0.05, 1.05, 9.53], [9.02, 5.49, 4.98], [5.96, 0.78, 4.34], [8.48, 7.17, 2.51], [9.24, 4.56, 0.84], [6.2, 9.26, 10.98], [0.02, 8.73, 12.64]]}}, "density": {"method": "The volume that VASP's r²SCAN gave after the learned potential's quench.", "known_error": "Against 31 measured amorphous metals it was 3% high on average, and its root-mean-square error in a change was 9%.", "g_per_cm3": 9.36}, "resistivity": {"method": "Calculated by the Kubo–Greenwood formula, in r²SCAN without spin, by our plane-wave PAW DFT code, at 500 eV on a shifted 3×3×3 mesh. The formula's delta function is broadened to a half-width of 0.1 eV at 1/e of its height. The conductivity is averaged over the axes. The structure is VASP's relaxed one, with no thermal motion, so the temperature enters only by the Fermi function. Spin–orbit coupling, localisation beyond the cell, and a real sample's impurities, voids and surfaces are left out.", "known_error": "It narrowly missed our bar on 93 measured amorphous metals with under 40% of Mn, Fe and Co. It was about 10% low on average, and the root-mean-square error of the logarithm was 26% (32% among films), against 53% for one constant. By a split made afterwards, the 71 that are based on transition metals give 21% against 28%, with 83% of clearly different pairs in the right order, where our bar is 85%. All ten that measure over 300 µΩ cm came out at 0.4 to 0.7 of that. Only one of the 93 held nitrogen, and none was a boride or phosphide of an early transition metal.", "cautions": ["Some of these results are doubtful; see the notes after them."], "at_300_k_microohm_cm": 138.0, "at_other_broadenings_microohm_cm": {"0.05 eV": 136.0, "0.2 eV": 136.0, "0.4 eV": 131.0}, "notes_on_the_results": {"cautions": ["In this cell, Bragg reflections are stronger than in most of our glasses, and such partial order can lower the resistivity.", "Among the checked alloys that were calculated at 100 to 200 µΩ cm, one constant did as well as this method (22%), so a small difference from another such alloy may not be real."]}}, "density_of_states": {"method": "Our sums over the same levels, in r²SCAN without spin, by our plane-wave PAW DFT code, each broadened by exp(−x²/s²) with s = 0.15 eV, and counting both spins.", "known_error": "It wasn't checked against measurements. A measured Sommerfeld coefficient is larger than the bare one, by the electrons' coupling to vibrations and spins.", "at_the_fermi_level_per_ev_and_atom": 1.1}, "run_times": ["r²SCAN ground state and Kubo–Greenwood sums in our DFT code (100 atoms): 462 s on 16 vCPUs (AMD EPYC)."]}